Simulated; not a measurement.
{"formula": "CsB3O5", "space_group": "P2_12_12_1", "property": "surface energy and band edges", "of": {"face": "(0 0 1)", "termination": "half a plane of O, with B at 0.85 Å, half a plane of O at 1.12 Å, O at 1.52 Å, Cs at 1.81 Å, B at 1.92 Å, B at 2.42 Å, O at 2.70 Å, O at 2.83 Å, O at 3.05 Å, O at 3.17 Å, B at 3.45 Å, B at 3.95 Å, Cs at 4.06 Å, O at 4.35 Å, 2 O at 4.78 Å, B at 5.02 Å, B at 5.65 Å, 2 O at 5.90 Å and O at 6.32 Å beneath it as cut"}, "method": {"name": "r²SCAN on a slab, with HSE06 for the band edges that are marked so", "program": "dft", "known_error": "In our tests on ten faces, ionisation energies were on average 0.4 eV off in HSE06 and 0.8 in r²SCAN, and up to 1.1 and 1.7 too low (MgO), and seven faces' affinities 0.3 and 0.4 eV off on average, and up to 0.9 and 1.2; the surface energy is untested."}, "notes": ["The band edges are the crystal's own, and leave out the face's states in the gap.", "The cut isn't flat, but goes round some atoms.", "The cut breaks 7.8 Cs–O (3.23 to 3.65 Å) and 3.9 B–O (1.48 Å) bonds per nm², besides 1.9 Cs–O (3.93 Å) contacts, for the two new faces together.", "The slab is bare and stoichiometric. A learned potential (PET-OMat) chose its cut and starting positions, from which r²SCAN relaxed it, with its middle held. A reconstruction may have been missed.", "The remaining notes are on the crystal's structure and ground state.", "The gap in r²SCAN is typically 20 to 30% too narrow, by our tests."], "caution": "Some of these results are doubtful; see the notes after them.", "values": {"surface_energy_J_per_m2": 0.58, "ionisation_energy_eV": 7.74, "electron_affinity_eV": 1.61, "ionisation_energy_hse06_eV": 8.62, "electron_affinity_hse06_eV": 1.41, "gap_at_face_eV": 4.31, "filled_surface_states_above_valence_top_eV": 1.82, "tensile_surface_stress_averaged_over_directions_N_per_m": -0.2, "outer_atoms_move_out_from_slab_middle_A": {"O": -0.73}}, "structure": {"cell": {"a": 6.047, "b": 8.48, "c": 9.599}, "sites": [["Cs", "4a", 0.0072, 0.2359, 0.1326], ["B", "4a", 0.0306, 0.9255, 0.8038], ["B", "4a", 0.071, 0.1472, 0.6445], ["B", "4a", 0.2364, 0.6275, 0.033], ["O", "4a", 0.0447, 0.7697, 0.7745], ["O", "4a", 0.0891, 0.5619, 0.944], ["O", "4a", 0.1277, 0.4804, 0.6026], ["O", "4a", 0.1682, 0.03, 0.7387], ["O", "4a", 0.2502, 0.2159, 0.5608]], "relaxed_in": "r²SCAN", "starting_structure": "a measured one from the Crystallography Open Database", "slab": {"atoms": 108, "thickness_A": 28.8, "surface_cell": {"a": 6.05, "b": 8.48, "gamma": 90.0}}}, "ground_state": {"method": "r²SCAN", "program": "dft", "energy_above_hull_meV_per_atom": 0, "magnetic_order": "none"}, "notes_on_the_results": {"notes": ["The face's states suggest that broken B–O bonds are left dangling, and a face that rebonds can have a far lower energy and other band edges.", "The gap is wider than any in our tests, so the band edges may be off by more than in those."]}, "run_times": {"this_property": ["The learned potential PET-OMat, first guess at the structure, which DFT may not use (36 atoms): 22 s on 4 vCPUs (AMD EPYC).", "The learned potential PET-OMat, screening and relaxations of candidate slabs, 4 runs: from 2.6 min (at most 128 atoms, 1 face) to 17 min (at most 128 atoms, 10 faces) on 16 vCPUs, summing to 34 min.", "r²SCAN relaxation in a fixed cell, 2 runs (72 atoms, cell with vacuum): 84 s (6 k-points, 7 steps) and 2.8 min (4 k-points, 8 steps) on 4 vCPUs.", "r²SCAN relaxation in a fixed cell, 4 runs (cell with vacuum): from 35 s (72 atoms, 6 k-points, 9 steps) to 68 s (72 atoms, 4 k-points, 14 steps) on 16 vCPUs (AMD EPYC), summing to 3.6 min.", "r²SCAN single point, 6 runs: from 16 s (36 atoms, 36 k-points) to 1.8 min (72 atoms, 8 k-points, cell with vacuum) on 4 vCPUs, summing to 5.2 min.", "r²SCAN single point, 5 runs (cell with vacuum): from 16 s (72 atoms, 4 k-points) to 57 s (108 atoms, 12 k-points) on 16 vCPUs (AMD EPYC), summing to 3.0 min.", "r²SCAN single point with band energies, 2 runs (108 atoms, cell with vacuum): 75 s (8 k-points, bands at 14 k-points) and 2.1 min (12 k-points, bands at 16 k-points) on 16 vCPUs (AMD EPYC).", "r²SCAN single point with band energies, 2 runs (36 atoms, bands at 1 k-point): 14 s (16 k-points) and 17 s (12 k-points) on 4 vCPUs (AMD EPYC).", "HSE06 single point with band energies (36 atoms, 12 k-points, bands at 1 k-point): 26 s on 16 vCPUs (AMD EPYC).", "HSE06 single point, 2 runs (72 atoms, cell with vacuum): 47 s (2 k-points) and 68 s (4 k-points) on 16 vCPUs (AMD EPYC).", "Together these used 13 vCPU-hours.", "These runs were for 4 cuts of its faces together."]}}